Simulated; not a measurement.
{"formula": "BaCeCl4", "space_group": "C2/c", "property": "magnetic ground state among collinear orders", "method": {"name": "r²SCAN+U (U = 1 eV on Ce)", "program": "dft", "known_error": "On oxides and halides of Ce and uranium we have tested it on only two measured magnets, which are too few to give its error."}, "notes": ["The moments are spins alone, and a site's is that within a sphere whose radius is about 0.4 of its atom's shortest bond.", "In our tests on UO₂, CeO₂ and CeF₃, the gap in r²SCAN+U was about 1 to 3 eV too narrow (against the measured gaps in Chen and Kaltsoyannis, J. Phys. Chem. C 126, 11426, 2022; Lukens et al., Chemical Science, 2023; and Itoh et al., Journal of Luminescence, 2009)."], "caution": "Some of these results are doubtful; see the notes after them.", "values": {"magnetic_order": "antiferromagnetic", "kind_of_order_is_decided_in_this_method": false, "net_moment_μB_per_formula_unit": 0.0, "site_moments_μB": {"Ce": [1.3, -1.3]}, "list_of_orders": [{"order": "the ground state's order (spins opposed in half of the Ce–Ce pairs at 3.44 Å and half at 7.70 Å)", "energy_meV_per_magnetic_atom": -2.4}, {"order": "spins opposed in half of the Ce–Ce pairs at 3.44 Å and none at 7.70 Å", "energy_meV_per_magnetic_atom": -2.4}, {"order": "spins opposed in half of the Ce–Ce pairs at 3.44 Å and all at 7.70 Å", "energy_meV_per_magnetic_atom": -0.7}, {"order": "spins opposed in none of the Ce–Ce pairs at 3.44 Å and half at 7.70 Å", "energy_meV_per_magnetic_atom": 0.0}, {"order": "parallel spins", "energy_meV_per_magnetic_atom": 0}, {"order": "spins opposed in all of the Ce–Ce pairs at 3.44 Å and half at 7.70 Å", "energy_meV_per_magnetic_atom": 16.8}]}, "structure": {"cell": {"a": 9.414, "b": 13.418, "c": 6.877, "beta": 123.43}, "sites": [["Ba", "4e", 0, 0.1372, 0.25], ["Ce", "4e", 0, 0.5051, 0.25], ["Cl", "8f", 0.1134, 0.3281, 0.5724], ["Cl", "8f", 0.2041, 0.0583, 0.7693]], "relaxed_in": "r²SCAN+U (U = 1 eV on Ce)", "starting_structure": "a calculated one from the Alexandria database"}, "ground_state": {"method": "r²SCAN+U", "program": "dft", "energy_above_hull_meV_per_atom": 16}, "notes_on_the_results": {"notes": ["By their coarse meshes of k-points, the list's energies can be several meV off.", "Two compounds that might be among its lowest competing phases, Ba₉Ce₆Cl₃₄ (structure by analogy, space group I4/m, with 49 atoms in its primitive cell) and Ba₈Ce₇Cl₃₄ (structure by analogy, space group I4/m, with 49 atoms in its primitive cell), went uncalculated, so the energy above the hull may be too low.", "The lowest calculated mixture of competing phases rests on the fitted energy of Ce, with which that metal's compounds are usually off by 0.1 eV for each of its atoms, and seldom by over 0.3. Alloys and other metal-rich compounds of Ce are left out in r²SCAN+U, and one of them might lower the mixture.", "The magnetic order is undecided, since the lowest states are too close to rank with confidence. One of them has a net moment of 1.4 μB per formula unit, and the values are for another. Spins are opposed in half of the Ce–Ce pairs at 3.44 Å.", "This is the lowest state found from ten collinear starts. The list's distances and energies, per Ce, are from rougher runs with fewer k-points, on the structure relaxed from parallel spins. With the full k-points, and relaxed only where that promised a gain, this state lies 1.9 meV per Ce below parallel spins. Relaxing this order promised next to no gain, so its structure is the one to which the parallel start relaxed. The list leaves out further states, from 0.0 up.", "The electrons with a U may settle in several states, and this is the lowest that a search found in this cell. The orbitals with a U have less symmetry than the starting structure, and the atoms were free to follow. The moment on Ce is the spin alone, without the orbital moment, which opposes the spin and is usually larger. A run that starts from free atoms' orbitals, with high parallel spins, ends instead in another metallic state. That lies 5 meV per atom above the lowest state that a search of the orbitals finds, with both on a starting guess that a learned potential had relaxed and DFT hadn't."]}}